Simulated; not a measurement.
{"formula": "TlZrF5", "space_group": "P2_1/c", "property": "lattice thermal conductivity", "of": {"temperature_K": 300}, "method": {"name": "the phonons' Boltzmann equation with three-phonon, four-phonon and isotope scattering, and wave-like tunnelling between branches, on forces from r²SCAN", "program": "The DFT code, phono3py 4.13 and FourPhonon 1.3, with our own scripts for the force constants", "known_error": "In our tests near 300 K, some in PBEsol, crystals that were too anharmonic for this method or had imaginary modes came out at 0.3 to 4 times the measured value."}, "notes": ["Wavevectors q are in the reciprocal axes of the conventional cell.", "The vibrations are calculated without spin–orbit coupling, which can shift them with such heavy atoms.", "The remaining notes are on the crystal's structure and ground state.", "The gap of a halide in r²SCAN is typically 25 to 35% too narrow, by our tests.", "With spin–orbit coupling a gap in r²SCAN is usually too narrow, so it needn't be nearer the real one than the gap without."], "caution": "Some of these results are doubtful; see the notes after them.", "structure": {"cell": {"a": 7.311, "b": 7.959, "c": 7.954, "beta": 114.89}, "sites": [["Tl", "4e", 0.0652, 0.0404, 0.3016], ["Zr", "4e", 0.4882, 0.6623, 0.66], ["F", "4e", 0.1955, 0.7073, 0.5974], ["F", "4e", 0.2195, 0.2081, 0.6687], ["F", "4e", 0.3219, 0.0079, 0.9353], ["F", "4e", 0.4811, 0.7106, 0.9314], ["F", "4e", 0.4943, 0.5647, 0.2083]], "relaxed_in": "r²SCAN", "starting_structure": "a measured one from the Crystallography Open Database"}, "values": {"conductivity_W_per_m_K": null}, "ground_state": {"method": "r²SCAN", "program": "dft", "energy_above_hull_meV_per_atom": 0, "magnetic_order": "none"}, "notes_on_the_results": {"notes": ["The conductivity isn't settled, since at 300 K the calculated widths of its phonons are on average 17.1% of their frequencies, counting none as over 100%, and we trust this perturbation theory only up to 8%. Without four-phonon scattering, whose calculated rates are unsure once they are so high, the mean width would be 9.2%. The fitted force constants give no imaginary phonon.", "The solution itself came to 0.70 W/(m K), as a mean over directions. That and the figures below may be far off, and count as no values. In our tests, crystals that were too anharmonic mostly came out at 0.4 to 0.9 times their measured conductivities, but CuI at 4 times. The force constants were fitted to the forces in 70 randomly displaced supercells, with Born charges found by perturbation theory with r²SCAN.", "By direction, the solution came to 0.48 W/(m K) along a, 0.89 along b and 0.82 along c, and its principal values are 0.40, 0.82 and 0.89. The lowest lies along the normal to b and c.", "The heat capacity is 2.38 MJ/(m³ K). In displacements as large as classical thermal motion's, the cubic forces are 17% of the harmonic ones. The strongest bonds set that figure, which says little of a loosely held atom. Over all the modes, most of which carry little heat, the phonons' widths are on average 17.1% of their frequencies, and would be 9.2% without four-phonon scattering. Four-phonon collisions make 27% of the scattering of those that carry the heat.", "Half of the heat is carried by phonons below 209 cm⁻¹, and nine tenths below 497, in a spectrum that reaches 614. Half is carried by free paths of over 0.48 nm, in modes that hold 10% of the heat capacity. Half is carried by phonons that are faster than 1.3 km/s, and half by those that live longer than 0.36 ps. These medians follow whichever modes still carry the heat, so more scattering can raise them. Those figures are of the mean over directions. In the worst one, half of the heat is carried by modes that hold 1.5% of the heat capacity, and the carriers' velocities have a median component that way of 0.82 km/s, and their lifetimes a median of 0.38 ps. In the best, those are 5.6%, 1.2 km/s and 0.36 ps.", "By frequency, in steps of 100 cm⁻¹ from zero, the shares of the heat are 25, 22, 27, 8, 8 and 8%. By branch, counted from the lowest at each wavevector, the first 6 carry 2, 1, 2, 1, 2 and 1%, and the other 78 together 91%.", "These are the 8 modes with the largest shares of the heat on this mesh of 175 wavevectors, each with its number of equivalent wavevectors, its frequency, speed and lifetime, and their joint share: branch 21 at q = (3/7, 2/5, 0), ×4, 110 cm⁻¹, 4.3 km/s, 0.36 ps, 0.8%; branch 21 at q = (2/7, 2/5, 0), ×4, 112 cm⁻¹, 4.2 km/s, 0.34 ps, 0.7%; branch 3 at q = (1/7, 1/5, 0), ×4, 19 cm⁻¹, 1.1 km/s, 2.4 ps, 0.5%; branch 28 at q = (3/7, 2/5, 0), ×4, 147 cm⁻¹, 3.0 km/s, 0.47 ps, 0.5%; branch 24 at q = (2/7, 2/5, −1/5), ×4, 129 cm⁻¹, 3.5 km/s, 0.32 ps, 0.5%; branch 5 at q = (1/7, 0, 0), ×2, 22 cm⁻¹, 2.3 km/s, 1.0 ps, 0.4%; branch 28 at q = (2/7, 2/5, 0), ×4, 147 cm⁻¹, 2.8 km/s, 0.48 ps, 0.4%; branch 16 at q = (1/7, 1/5, 0), ×4, 66 cm⁻¹, 3.3 km/s, 0.32 ps, 0.4%. The modes nearest Γ also stand for the longer waves that the mesh misses, so their shares, and those of the lowest frequencies, depend on the mesh. The four-phonon rates are sampled at random, so the lifetime and share of a mode that is scattered mostly that way can be far off.", "It would be 15% higher without four-phonon scattering, the same with one isotope of each element, and the same by relaxation times, which treat every collision as resisting the flow. Tunnelling between modes gives 70% of it, or 0.49 W/(m K), which is left out of the shares of the heat above. In grains of 100 nm, whose walls scatter every phonon, it is 0.70 W/(m K), or 100% as much. That includes 0.49 W/(m K) of tunnelling, which was calculated again with the walls' scattering added to the modes' widths. Of the heat in those grains, tunnelling aside, half is carried below 209 cm⁻¹ and nine tenths below 497, and the lowest three branches carry 5%. With tunnelling, the conductivity within such a grain is 0.48 W/(m K) along a, 0.88 along b and 0.82 along c. Tunnelling isn't calculated again for the mean values without four-phonon scattering and with one isotope of each element, but is held at 0.49 W/(m K).", "By the fitted force constants, the lowest optical mode at Γ is 12 cm⁻¹, moving the atoms mostly along b, with 97% of its kinetic energy on Tl; and the lowest mode of the waves that double the cell, at q = (0, 0, 1/2), is 12 cm⁻¹, with 96% of its kinetic energy on Tl. Under 40 cm⁻¹ the fit can be off by tens of cm⁻¹, and can hide a weak instability. A mode can be low because its atoms are heavy, so these shares needn't show which atom is held most loosely.", "At 300 K its phonons are strongly damped. Heat then also shifts their frequencies, which is left out, and can change the value by a third or more.", "In its harmonic spectrum, by frozen waves, a mode at Γ or on the zone's boundary is too soft, beside the calculation's noise, to be sure of its frequency or that it's real."]}, "run_times": {"this_property": ["Drawing of randomly displaced supercells: 2 s on 4 vCPUs (AMD EPYC).", "r²SCAN single point, 74 runs: from 7 s (84 atoms, 4 k-points) to 56 s (140 atoms, 2 k-points) on 16 vCPUs, summing to 23 min.", "r²SCAN DFPT permittivity and Born charges with their ground state (28 atoms, 24 k-points, further k-points of its own for the field's response): 26 s on 16 vCPUs (AMD EPYC).", "phono3py and FourPhonon, phonon Boltzmann transport with three-phonon scattering and randomly sampled four-phonon processes, after a fit of force constants to given forces (28 atoms, 175 three-phonon q-points): 14 min on 16 vCPUs (AMD EPYC).", "Together these used 10 vCPU-hours."]}}